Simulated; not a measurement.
{"formula": "Cu4OF6", "space_group": "P4_2/nmc", "property": "orbital make-up of the electronic states", "method": {"name": "r²SCAN+U (U = 3 eV on Cu), with Löwdin's projections of the states", "program": "our DFT code", "known_error": "In our tests on eleven compounds of Cr to Ni, VASP's U, which acts on other orbitals than our DFT code's, gave the d states 1 to 9 points more of the valence edge, in one made the lowest empty state another band's, and moved the d states' centre up by up to 0.4 eV and the anion's p down by up to 0.6 in the five where those were compared, while another choice of orbitals often changes a share by 10 to 60% of itself."}, "notes": ["Our DFT code projects the states on free atoms' orbitals, made orthogonal by Löwdin's method, and our own script averages over energy, so counts and shares are approximate.", "A shell's centre is the mean energy of the middle 80% of its filled states, over all its element's atoms, and its marks are the means around their 10% and 90% points. Its count includes its share of the bonds, so a formally empty shell has one too.", "What a shell has below the lowest energy that is counted, as in the 2s bands of N, O and F, is left out, so its count can be short.", "Energies are from the valence-band top, and states are counted down to −12 eV. A shell may have gaps between its marks, so its centre is a mean and needn't be a level. Weight in a distant band can pull a mark far out, and the centre too.", "The U lowers the filled states of the shell that it acts on and raises the empty ones, so these figures depend on its size.", "The shares of the highest filled and the lowest empty state are means over any states that are degenerate with them. Those within 0.3 eV can differ, since a flatter band nearby can outweigh that state.", "The rest of the states lies in shells that aren't named, such as most elements' outer s, or in no orbital, as between the atoms. Most metals' empty p shells aren't projected on, so their neighbours' counts and shares take in part of that weight.", "The remaining notes are on the crystal's structure and ground state.", "In our tests on five chlorides and bromides, the gap in r²SCAN with a U was up to 1.5 eV too narrow. We have tested no fluoride, whose gap may be several eV too narrow.", "r²SCAN+U can choose the wrong magnetic order, or give one to a crystal that really has none."], "caution": "The crystal's structure or ground state is in some doubt; see the notes after the results.", "structure": {"origin_choice": 2, "cell": {"a": 6.766, "c": 5.096}, "sites": [["Cu", "8g", 0.25, 0.5037, 0.0683], ["O", "2a", 0.75, 0.25, 0.75], ["F", "4d", 0.25, 0.25, 0.4225], ["F", "8f", 0.5378, 0.4622, 0.25]], "relaxed_in": "r²SCAN+U (U = 3 eV on Cu)", "starting_structure": "a calculated one from the Materials Project"}, "values": {"filled_shells": {"Cu 3d": {"electrons_per_atom": 9.1, "centre_eV": -2.69, "lower_mark_eV": -5.1, "upper_mark_eV": -0.7}, "O 2p": {"electrons_per_atom": 5.2, "centre_eV": -2.63, "lower_mark_eV": -5.5, "upper_mark_eV": -0.3}, "F 2p": {"electrons_per_atom": 5.7, "centre_eV": -2.92, "lower_mark_eV": -5.3, "upper_mark_eV": -0.7}}, "shares_within_0.3_eV_of_the_valence_band_top_percent": {"F 2p": 44, "Cu 3d": 43, "O 2p": 11, "the rest": 1}, "shares_within_0.3_eV_of_the_conduction_band_bottom_percent": {"Cu 3d": 80, "F 2p": 12, "O 2p": 2, "the rest": 7}, "shares_of_the_highest_filled_state_percent": {"F 2p": 50, "Cu 3d": 49, "the rest": 1}, "shares_of_the_lowest_empty_state_percent": {"Cu 3d": 76, "F 2p": 13, "the rest": 11}}, "ground_state": {"method": "r²SCAN+U", "program": "our DFT code", "energy_above_hull_meV_per_atom": 43, "magnetic_order": "antiferromagnetic"}, "notes_on_the_results": {"notes": ["The remaining notes are on the crystal's structure and ground state.", "Learned potentials relaxed some other structures of this formula and put them higher, and DFT didn't calculate them, so one may still be lower.", "The electrons with a U may settle in several states, and this is the lowest that a search found in this cell."]}, "run_times": {"this_property": ["Our DFT code, r²SCAN+U single point with density of states (44 atoms, 4×4×4 k-mesh, 8×8×8 k-mesh for the density of states, spin-polarised): 3.7 min on 16 vCPUs (AMD EPYC)."]}}